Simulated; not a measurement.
{"formula": "Pt", "space_group": "Fm-3m", "property": "surface energy and work function", "of": {"face": "(1 1 1)", "termination": "Pt, with Pt at 2.27 Å beneath it as cut"}, "method": {"name": "r²SCAN on a slab", "program": "dft", "known_error": "In our r²SCAN tests, work functions were 0.2 eV too low on average and up to 0.7 (37 faces of 16 crystals), and five elements' mean surface energies within 21% of measurement; compounds' are untested."}, "notes": ["The surface stress is rough: in our test on one face of a metal, it went from 0.8 to 1.9 N/m with the mesh and the thickness.", "The cut breaks 44.6 Pt–Pt (2.79 Å) bonds per nm², for the two new faces together.", "The slab is bare and stoichiometric. A learned potential (PET-OMat) chose its cut and starting positions, from which r²SCAN relaxed it. A reconstruction may have been missed, and no other thickness was tried.", "The values leave out spin–orbit coupling."], "caution": "The crystal's structure or ground state is in some doubt; see the notes after the results.", "values": {"surface_energy_J_per_m2": 1.68, "work_function_eV": 5.75, "tensile_surface_stress_averaged_over_directions_N_per_m": 5.6, "outer_atoms_move_out_from_slab_middle_A": {"Pt": 0.01}}, "measured": ["The measured work function is 5.65 eV, by photoelectric or contact-potential measurements, on a polycrystal (quoted by Nedrygailov et al., Scientific Reports, 2019).", "The measured work function is 5.75 ± 0.13 eV, on the (100) face (quoted by Patra et al., arXiv:1702.08515, 2017).", "The measured work function is 5.53 ± 0.13 eV, on the (110) face (quoted by Patra et al., arXiv:1702.08515, 2017).", "The measured work function is 5.91 eV, on the (111) face (quoted by Patra et al., arXiv:1702.08515, 2017).", "The measured work function is 5.12 eV, on the (331) face, on a single crystal (quoted by Tran et al., arXiv:1902.07811, 2019).", "The measured mean surface energy is 2.49 J/m², by extrapolating the liquid's surface tension to 0 K (quoted by Dannenberg et al., arXiv:0909.0420, 2009).", "A measured value depends on the face, and on how clean and flat the surface was.", "Measured on Pt (Fm-3m): mean surface energy 2.28 J/m² (solid at melting point).", "Measured on Pt (Fm-3m): mean surface energy 2.28 J/m² (at the melting point).", "Measured: work function 5.7 eV (single crystal, (111) face, photoemission).", "Measured: work function 5.93 eV (fcc, single crystal, (111) face, field emission probe hole).", "Measured: work function 5.8 eV (single crystal, (111) face)."], "structure": {"cell": {"a": 3.94}, "sites": [["Pt", "4a", 0, 0, 0]], "relaxed_in": "r²SCAN", "starting_structure": "a measured one from the Crystallography Open Database", "slab": {"atoms": 7, "thickness_A": 15.9, "surface_cell": {"a": 2.79, "b": 2.79, "gamma": 120.0}}}, "ground_state": {"method": "r²SCAN", "program": "dft", "energy_above_hull_meV_per_atom": 0, "magnetic_order": "none"}, "notes_on_the_results": {"notes": ["The remaining notes are on the crystal's structure and ground state.", "Learned potentials relaxed some other structures of this formula and put them higher, and DFT didn't calculate them, so one may still be lower."]}, "run_times": {"this_property": ["The learned potential PET-OMat, screening and relaxations of candidate slabs, 3 runs (at most 112 atoms): from 16 s (1 face) to 44 s (7 faces) on 16 vCPUs, summing to 80 s.", "r²SCAN relaxation in a fixed cell, 2 runs (169 k-points, cell with vacuum): 31 s (7 atoms, 4 steps) and 81 s (8 atoms, 5 steps) on 4 vCPUs (Intel Xeon).", "r²SCAN relaxation in a fixed cell, 2 runs (cell with vacuum): 66 s (11 atoms, 130 k-points, 4 steps) and 2.7 min (22 atoms, 65 k-points, 5 steps) on 16 vCPUs (Intel Xeon).", "r²SCAN single point, 6 runs: from 6 s (1 atom, 11,600 k-points) to 76 s (11 atoms, 280 k-points, cell with vacuum) on 4 vCPUs, summing to 2.5 min.", "r²SCAN single point, 2 runs: 33 s (2 atoms, 6,580 k-points) and 43 s (22 atoms, 140 k-points, cell with vacuum) on 16 vCPUs.", "Together these used 2.0 vCPU-hours.", "These runs were for 4 cuts of its faces together."]}}